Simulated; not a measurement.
{"formula": "(H3O)Na3(UO2)2(SeO3)4·H2O", "space_group": "P-1", "property": "band gap", "method": {"name": "HSE06, without phonons or spin–orbit coupling, but for the values that name the coupling", "program": "dft", "known_error": ""}, "notes": ["The change that spin–orbit coupling makes to the gap is from HSE06 made self-consistent with it.", "HSE06's band edges weren't searched for again with the coupling, so its gap with that may really be narrower.", "Coordinates of k are in the reciprocal axes of the conventional cell."], "caution": "The crystal's structure or ground state is in some doubt; see the notes after the results.", "values": {"band_gap_eV": 3.89, "gap_type": "direct", "valence_top_at": "zone-boundary point k = (0, 0.5, −0.5)", "conduction_bottom_at": "zone-boundary point k = (0, 0.5, −0.5)", "least_direct_gap_eV": 3.89, "band_gap_with_spin_orbit_eV": 3.67, "gap_type_with_spin_orbit": "indirect, but nearly direct", "least_direct_gap_with_spin_orbit_eV": 3.68}, "structure": {"cell": {"a": 9.598, "b": 9.7, "c": 11.309, "alpha": 84.13, "beta": 65.2, "gamma": 63.03}, "sites": [["Na", "2i", 0.0992, 0.1235, 0.4779], ["Na", "2i", 0.2437, 0.427, 0.4796], ["Na", "2i", 0.3368, 0.7192, 0.4969], ["U", "2i", 0.165, 0.3443, 0.194], ["U", "2i", 0.3633, 0.8063, 0.8052], ["H", "2i", -0.0054, 0.325, 0.0264], ["H", "2i", 0.0446, 0.6997, 0.0969], ["H", "2i", 0.0855, 0.2771, 0.6715], ["H", "2i", 0.1521, 0.1844, 0.8988], ["H", "2i", 0.2759, 0.157, 0.6318], ["Se", "2i", 0.0547, 0.0043, 0.2355], ["Se", "2i", 0.2887, 0.6098, 0.2168], ["Se", "2i", 0.2967, 0.4575, 0.7678], ["Se", "2i", 0.4857, 0.941, 0.2005], ["O", "2i", 0.0221, 0.2472, 0.9587], ["O", "2i", 0.0418, 0.377, 0.3715], ["O", "2i", 0.0624, 0.9246, 0.6074], ["O", "2i", 0.072, 0.5446, 0.8472], ["O", "2i", 0.1119, 0.6218, 0.1977], ["O", "2i", 0.0946, 0.9363, 0.8273], ["O", "2i", 0.1462, 0.1274, 0.1714], ["O", "2i", 0.1959, 0.2238, 0.5949], ["O", "2i", 0.2058, 0.6714, 0.3736], ["O", "2i", 0.2875, 0.3222, 0.02], ["O", "2i", 0.3013, 0.8305, 0.9776], ["O", "2i", 0.3267, 0.587, 0.8332], ["O", "2i", 0.3259, 0.0812, 0.7942], ["O", "2i", 0.3424, 0.4929, 0.6126], ["O", "2i", 0.3629, 0.4108, 0.2277], ["O", "2i", 0.377, 0.8995, 0.344], ["O", "2i", 0.3942, 0.1435, 0.23], ["O", "2i", 0.4424, 0.7752, 0.629]], "relaxed_in": "r²SCAN+rVV10", "starting_structure": "a calculated one from the Materials Project"}, "ground_state": {"method": "r²SCAN+rVV10", "program": "dft", "energy_above_hull_meV_per_atom": 0, "band_gap_eV": 2.34, "band_gap_with_spin_orbit_eV": 2.12, "magnetic_order": "none"}, "notes_on_the_results": {"notes": ["The conduction bands are as low at the zone-boundary point k = (0.5, 0.5, 0), to within 0.01 eV.", "A uranyl group also absorbs light from about 2.5 eV (Skrodzki et al., 2018, Sci. Rep. 8, 11629), by an excitation within the group, which a band gap leaves out.", "The remaining notes are on the crystal's structure and ground state.", "The ground state's band edges weren't searched for again with spin–orbit coupling, so its gap with that may be too wide."]}, "run_times": {"this_property": ["HSE06 single point with band energies, 2 runs (64 atoms, 8 k-points): 8.1 min (bands at 4 k-points) and 8.4 min (bands at 5 k-points) on 32 vCPUs (AMD EPYC).", "HSE06+SOC single point with band energies (64 atoms, 8 k-points, bands at 4 k-points): 4.3 h on 32 vCPUs (Intel Xeon).", "Together these used 145 vCPU-hours."]}}